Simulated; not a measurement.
{"series": "Exchange of hydroxide, oxide or water for Cl⁻, and a proton, to give M(IV) with 1 × chloride, at a net charge of +2", "what_changes": "the element M", "about": "These values are gathered from the members' own records, and the series may have further members that aren't given here. A pair of members is compared in the methods that have both. The methods disagree on it if two put it in opposite orders, each by more than any stated margin, and it's otherwise too close to tell if one is within that margin. Signs are counted likewise. A percentage is null where the mean size is within the margin. Agreement between methods doesn't show that they're right.", "quantities": [{"quantity": "log₁₀ K of exchange, with 12 outer waters", "methods_and_checks": ["Single points in def2-TZVPD and SMD water, with any CCSD(T) in a local approximation (DLPNO) and near its basis limit, on B3LYP-D4's structures and vibrations of the lowest forms that a learned potential proposed, at 25 °C. Any CCSD(T) has ωB97M-V's outer waters. All methods share their arrangements, which scatter by about 6 kJ/mol a solute, so small differences between members may be chance. We found too few measured constants of this sort to check it. As a rough guide, this is the check of our binding constants. Against 553 binding constants that were measured, or follow from measured constants, ωB97M-V's values with 12 outer waters were 2.5 powers of ten off on average (50% of their mean size), with a mean error of +1.8.", {"for": ["Ti"], "about": "The local approximation can err more for a metal's oxo ions than for other species. On seven such reactions it was within 0.04 eV of canonical CCSD(T) for four, and off by 1.0, 2.2 and 2.3 powers of ten for the rest, the last being for HMnO₄'s pKa with no outer waters, which it puts at −2.0 against the canonical −4.3 (about 50% off)."}], "members": [{"member": "Ti", "note": "[TiO(H₂O)₅]²⁺ + Cl⁻ + H⁺ ⇌ [TiCl(OH)(H₂O)₄]²⁺ + H₂O.", "ωB97M-V": -2.3, "PBE0-D3(BJ)": -2.9, "r²SCAN-D4": -1.2}, {"member": "Zr", "note": "[Zr(OH)₂(H₂O)₆]²⁺ + Cl⁻ + H⁺ ⇌ [ZrCl(OH)(H₂O)₆]²⁺ + H₂O.", "ωB97M-V": -1.2, "PBE0-D3(BJ)": -0.8, "r²SCAN-D4": -2.5, "CCSD(T)": 0.6}, {"member": "Hf", "note": "[Hf(OH)₂(H₂O)₆]²⁺ + Cl⁻ + H⁺ ⇌ [HfCl(OH)(H₂O)₆]²⁺ + H₂O.", "ωB97M-V": -0.8, "PBE0-D3(BJ)": -2.2, "r²SCAN-D4": -3.1, "CCSD(T)": 0.4}]}, {"quantity": "log₁₀ K of exchange, with no outer waters", "methods_and_checks": ["Single points in def2-TZVPD and SMD water, with any CCSD(T) in a local approximation (DLPNO) and near its basis limit, on B3LYP-D4's structures and vibrations of the lowest forms that a learned potential proposed, at 25 °C. Each species' form was chosen by ωB97M-V, allowing for outer waters, and so needn't be its lowest without them, or in another method. We found too few measured constants of this sort to check it. As a rough guide, this is the check of our binding constants. Against 553 binding constants that were measured, or follow from measured constants, ωB97M-V's values with no outer waters were 9.3 powers of ten off on average (185% of their mean size), with a mean error of +9.3.", {"for": ["Ti"], "about": "The local approximation can err more for a metal's oxo ions than for other species. On seven such reactions it was within 0.04 eV of canonical CCSD(T) for four, and off by 1.0, 2.2 and 2.3 powers of ten for the rest, the last being for HMnO₄'s pKa with no outer waters, which it puts at −2.0 against the canonical −4.3 (about 50% off)."}], "members": [{"member": "Ti", "note": "[TiO(H₂O)₅]²⁺ + Cl⁻ + H⁺ ⇌ [TiCl(OH)(H₂O)₄]²⁺ + H₂O.", "ωB97M-V": -3.7, "PBE0-D3(BJ)": 0.8, "r²SCAN-D4": 1.0, "LC-ωPBE-D3(BJ)": -1.3}, {"member": "Zr", "note": "[Zr(OH)₂(H₂O)₆]²⁺ + Cl⁻ + H⁺ ⇌ [ZrCl(OH)(H₂O)₆]²⁺ + H₂O.", "ωB97M-V": 4.4, "PBE0-D3(BJ)": 7.7, "r²SCAN-D4": 6.2, "LC-ωPBE-D3(BJ)": 8.0, "CCSD(T)": 7.8}, {"member": "Hf", "note": "[Hf(OH)₂(H₂O)₆]²⁺ + Cl⁻ + H⁺ ⇌ [HfCl(OH)(H₂O)₆]²⁺ + H₂O.", "ωB97M-V": 5.0, "PBE0-D3(BJ)": 8.2, "r²SCAN-D4": 6.6, "LC-ωPBE-D3(BJ)": 8.6, "CCSD(T)": 7.9}]}, {"quantity": "the product's shortest bond from the centre to that ligand, in Å", "methods_and_checks": ["B3LYP-D4 in C-PCM water, with no outer waters. Each species' form was chosen by ωB97M-V, allowing for outer waters, and so needn't be its lowest without them, or in another method."], "members": [{"member": "Ti", "note": "In [TiCl(OH)(H₂O)₄]²⁺.", "B3LYP-D4": 2.256}, {"member": "Zr", "note": "In [ZrCl(OH)(H₂O)₆]²⁺.", "B3LYP-D4": 2.511}, {"member": "Hf", "note": "In [HfCl(OH)(H₂O)₆]²⁺.", "B3LYP-D4": 2.512}]}]}